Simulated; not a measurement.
{"formula": "Cs3W2Cl9", "space_group": "P6_3/mmc", "property": "surface energy and band edges", "of": {"face": "(1 0 -1 1)", "termination": "Cl, with Cs at 0.92 Å beneath it as cut"}, "method": {"name": "r²SCAN+U+rVV10 (U = 3 eV on W) on a slab, with HSE06 for the band edges that are marked so", "program": "dft", "known_error": "Magnets with a gap are untested, and on ten faces of other crystals ionisation energies were on average 0.8 eV too low in r²SCAN and 0.4 eV off in HSE06, and up to 1.7 and 1.1 too low. No slab in those tests had a U."}, "notes": ["The slab was started in the crystal's magnetic order, and no other was tried at the face.", "The band edges are the crystal's own, and leave out the face's states in the gap.", "The moments are sizes, for each element's outermost atoms, however deep those lie. Each is within a sphere whose radius is about 0.4 of its atom's shortest bond, so a change in that bond at the face changes the value by that alone.", "The cut isn't flat, but goes round some atoms.", "The cut breaks 18.9 Cs–Cl (3.59 to 3.81 Å) bonds per nm², for the two new faces together.", "With a U, the d or f electrons at a face may have several states, and no other was sought.", "The slab is bare and stoichiometric. A learned potential (PET-OMat) chose its cut and starting positions, from which r²SCAN+U+rVV10 relaxed it, with its middle held. A reconstruction may have been missed.", "The remaining notes are on the crystal's structure and ground state.", "The magnetic orders were compared without spin–orbit coupling, which is strong on W, and can change which is lowest.", "r²SCAN+U+rVV10 can choose the wrong magnetic order, or give one to a crystal that really has none."], "caution": "Some of these results are doubtful; see the notes after them.", "values": {"surface_energy_J_per_m2": 0.25, "ionisation_energy_eV": 5.7, "electron_affinity_eV": 1.71, "ionisation_energy_hse06_eV": 5.21, "electron_affinity_hse06_eV": 2.03, "gap_at_face_eV": 3.38, "filled_surface_states_above_valence_top_eV": 0.37, "empty_surface_states_below_conduction_bottom_eV": 0.25, "tensile_surface_stress_averaged_over_directions_N_per_m": 0.0, "outer_atoms_move_out_from_slab_middle_A": {"Cl": -0.03}, "moment_within_spheres_of_topmost_atoms_μB": {"W": 1.78}, "their_moment_within_spheres_in_the_crystal_μB": {"W": 1.78}}, "structure": {"cell": {"a": 7.236, "c": 17.91}, "sites": [["Cs", "2b", 0, 0, 0.25], ["Cs", "4f", "1/3", "2/3", 0.0742], ["W", "4f", "1/3", "2/3", 0.6653], ["Cl", "6h", 0.5043, 0.0086, 0.25], ["Cl", "12k", 0.1733, 0.3466, 0.5906]], "relaxed_in": "r²SCAN+U+rVV10 (U = 3 eV on W)", "starting_structure": "a measured one from the Crystallography Open Database", "slab": {"atoms": 168, "thickness_A": 17.7, "surface_cell": {"a": 14.47, "b": 19.32, "gamma": 79.2}}}, "ground_state": {"method": "r²SCAN+U+rVV10", "program": "dft", "energy_above_hull_meV_per_atom": 0, "magnetic_order": "antiferromagnetic"}, "notes_on_the_results": {"notes": ["Those differ slightly, which adds to the error of any difference between the runs, and can by itself fail a check.", "The values leave out spin–orbit coupling, which takes the crystal's gap from 3.99 to 3.79 eV, and can move both band edges.", "The remaining notes are on the crystal's structure and ground state.", "The lowest calculated mixture of competing phases rests on the fitted energy of W, with which that metal's compounds are usually off by 0.1 eV for each of its atoms, and seldom by over 0.3. Alloys and other metal-rich compounds of W are left out in r²SCAN+U+rVV10, and one of them might lower the mixture.", "A U works against bonds between atoms of Mo or W, and favours moments in their place. In this crystal, atoms of Mo or W have moments, and their polyhedra share edges or faces. Not all such neighbours really bond. But if these do, their moments, their couplings and the gap may be false, and a form with shorter bonds may be more stable.", "The ground state's band edges weren't searched for again with spin–orbit coupling, so its gap with that may be too wide.", "The gap in r²SCAN+U+rVV10 may be too narrow, but a U on Mo or W can also open a gap in a crystal that is really a metal."]}, "run_times": {"this_property": ["The learned potential PET-OMat, first guess at the structure, which DFT may not use (56 atoms): 9 s on 4 vCPUs (AMD EPYC).", "The learned potential PET-OMat, screening and relaxations of candidate slabs, 5 runs: from 9 s (at most 96 atoms) to 11 min (at most 200 atoms, 7 faces) on 16 vCPUs, summing to 17 min.", "r²SCAN+U+rVV10 relaxation in a fixed cell, 5 runs (spin-polarised, cell with vacuum): from 60 s (112 atoms, 6 k-points, 2 steps) to 6.5 min (112 atoms, 2 k-points, 5 steps) on 16 vCPUs, summing to 13 min.", "r²SCAN+U+rVV10 relaxation in a fixed cell (168 atoms, 2 k-points, spin-polarised, cell with vacuum, 5 steps): 2.5 min on 32 vCPUs (AMD EPYC).", "r²SCAN+U+rVV10 single point, 11 runs (spin-polarised): from 17 s (56 atoms, 2 k-points, cell with vacuum) to 6.0 min (112 atoms, 4 k-points, cell with vacuum) on 16 vCPUs, summing to 18 min.", "r²SCAN+U+rVV10 single point (168 atoms, 4 k-points, spin-polarised, cell with vacuum): 3.9 min on 32 vCPUs (Intel Xeon).", "r²SCAN+U+rVV10 single point with band energies, 4 runs (spin-polarised): from 21 s (56 atoms, 4 k-points, bands at 1 k-point) to 12 min (112 atoms, 6 k-points, bands at 14 k-points, cell with vacuum) on 16 vCPUs, summing to 15 min.", "r²SCAN+U+rVV10 single point with band energies (168 atoms, 4 k-points, bands at 10 k-points, spin-polarised, cell with vacuum): 15 min on 32 vCPUs (Intel Xeon).", "HSE06 single point with band energies (56 atoms, 4 k-points, bands at 3 k-points, spin-polarised): 2.0 min on 32 vCPUs (AMD EPYC).", "PBEsol+U single point (56 atoms, 2 k-points, spin-polarised): 39 s on 4 vCPUs (AMD EPYC).", "HSE06 single point (56 atoms, 4 k-points, spin-polarised): 11 min on 32 vCPUs (AMD EPYC).", "HSE06 single point, 3 runs (spin-polarised, cell with vacuum): from 81 s (56 atoms, 2 k-points) to 11 min (112 atoms, 1 k-point) on 16 vCPUs, summing to 21 min.", "Together these used 41 vCPU-hours.", "These runs were for 3 cuts of its faces together."]}}